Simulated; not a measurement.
{"material": "YIr₂ on ZnO(000-1)", "family": "contacts to zinc oxide and gallium oxide", "design": {"semiconductor": "ZnO", "face": "(000-1)", "contact": "YIr2"}, "name": "YIr₂ on ZnO(000-1)", "semiconductor": "ZnO", "semiconductor_face": "(000-1)", "contact": "YIr2", "contact_structure": "relaxed from COD 2310885", "contact_space_group": "Fd-3m", "spin": "none, so any magnetic order is left out", "terminating_element": null, "segregated_element": null, "method": "Periodic cells of alternating semiconductor and contact, each with two interfaces and its own orientation of the contact, which takes the strain. The learned potential PET-MAD chose each cell's endings and arrangement. Our DFT code then relaxed all but the semiconductor's middle in r²SCAN (PAW, 480 eV). A barrier joins r²SCAN's Fermi level to the bulk's HSE06 band edges through the electrostatic potential in that middle, with spin–orbit coupling in the valence edge. It is the named face's, and the interface energy is the mean of that face's and the opposite one's. The interface energy is against the bulk semiconductor and the strained contact, whose strain energy is the learned potential's, at the chemical potentials given, which are in the middle of any range that is left free, and against the pure element for any added atoms. That with no reservoir has each cell at the potentials that favour it least, of those that the two crystals allow. A relaxation has settled once its forces are under 0.12 eV/Å and the next step promises under 0.03 eV, or once they are under 0.35 eV/Å and two steps have gained under 0.03 eV.", "check_against_measurements": {"summary": "This method failed its comparison with measurements on such contacts. Against published electron barriers of 28 contacts on ZnO and β-Ga₂O₃, it was 0.57 eV off (root mean square), and 0.28 eV too low on average. The difference between two contacts was 0.75 eV off, which is worse than the 0.25 eV of predicting none, as it makes barriers vary with the metal far more than measured ones do. Compounds and interface energies are unchecked. That comparison came before the search was made to favour stoichiometric faces, and a rerun of most of its cases was still worse than predicting none. The calculated gaps of ZnO and β-Ga₂O₃ are only 2.50 and 4.19 eV, against a measured 3.35 (as quoted in Allen's thesis, University of Canterbury, 2008) and 4.88 (as quoted by Mock et al., Physical Review B 96, 245205, 2017), so hole barriers are probably too low. So these values are this method's, and aren't known to be a real contact's.", "properties": {}}, "notes": ["on this polar face the barrier is rough, as the potential's slope in the semiconductor's middle is followed in a straight line to the face", "every interface is clean and at 0 K; the search lets the outer 3 to 4 Å of each crystal mix, which for a reactive metal can take up most or all of the contact, as that may be only 11 Å thick", "the search is short and can miss the lowest arrangement, and the barriers have no image lowering or band bending", "the k-mesh is shifted to leave out the zone's centre, so states at a band's very edge aren't sampled; a negative barrier means that the Fermi level lies in the band, and its size is rough", "VASP supplied the band edges' small steps from the k-mesh to the true extrema, and the spin–orbit shift", "in choosing the cells, any more or less O than a stoichiometric face has was priced at whichever end of the semiconductor's range of chemical potentials favours it least", "the search could add or remove outer atoms, so the element that meets the contact needn't be the one that usually ends this face"], "caution": "Some of these results are doubtful; see the notes after them.", "electron_barrier_eV": -0.99, "hole_barrier_eV": 3.49, "hse06_band_gap_eV": 2.5, "interface_energy_J_per_m2": -2.95, "interface_energy_with_no_reservoir_J_per_m2": -0.52, "values_are": "means over the cells", "cells_without_a_result": 0, "barrier_standard_error_eV": 0.27, "barrier_standard_error_is": "from the 0.27 eV by which such a contact's cells usually scatter", "chemical_potentials_against_the_elements_eV": {"Zn": -1.64, "O": -1.64, "Y": -1.33, "Ir": -0.66}, "cells": [{"contact_face": "(111)", "contact_strains_percent": [5.2, 5.2], "area_angstrom2": 27.3, "formula": "Ir12O27Y11Zn26", "electron_barrier_eV": -0.99, "hole_barrier_eV": 3.49, "interface_energy_J_per_m2": -2.95, "rough_electron_barrier_at_the_opposite_face_eV": -0.07, "depth_of_the_deepest_atom_whose_bonding_differs_from_the_bulks_angstrom": 5.4, "k_mesh": [6, 6, 1], "largest_force_eV_per_angstrom": 0.106, "relaxation_settled": true, "thickest_mixed_layer_angstrom": 2.9, "contact_atoms": 23, "contact_atoms_over_3.6_angstrom_from_the_semiconductors": 12, "structure_from_the_learned_potential": {"lattice_angstrom": [[4.858, 2.805, 0.0], [-4.858, 2.805, 0.0], [0.161, -2.046, 40.719]], "species": ["Y", "Ir", "Ir", "Ir", "Y", "Zn", "Zn", "O", "O", "O", "Y", "Y", "O", "O", "O", "Zn", "Zn", "Zn", "Zn", "Zn", "Zn", "O", "O", "O", "Zn", "Zn", "Zn", "O", "O", "O", "Zn", "Zn", "Zn", "O", "O", "O", "Zn", "Zn", "Zn", "O", "O", "O", "Zn", "Zn", "Zn", "O", "O", "O", "Zn", "Zn", "Zn", "O", "O", "O", "Y", "Y", "O", "O", "O", "Zn", "Zn", "Zn", "Y", "Ir", "Y", "Ir", "Ir", "Ir", "Y", "Ir", "Y", "Ir", "Ir", "Ir", "Y", "Ir"], "cartesian_positions_angstrom": [[-0.203, 3.942, -16.851], [-2.564, 2.493, -15.479], [-0.238, 1.089, -15.444], [2.192, 2.584, -15.384], [-0.195, 3.922, -13.465], [1.475, 1.086, -13.438], [-1.852, 1.132, -13.363], [-3.733, 2.42, -12.1], [3.073, 2.037, -12.14], [-0.71, 2.205, -12.078], [-0.493, 0.428, -10.725], [-2.106, 3.184, -10.538], [1.091, 1.415, -9.55], [-0.575, 4.259, -9.312], [-2.085, 1.278, -9.416], [1.081, 3.437, -8.653], [0.747, 1.128, -7.665], [3.431, 2.61, -7.819], [-1.617, 2.816, -5.21], [-0.03, -0.007, -5.669], [1.646, 2.814, -5.819], [1.603, 0.966, -4.918], [-1.657, 0.922, -4.91], [0.053, 3.745, -4.966], [1.619, 0.935, -2.929], [-1.619, 0.935, -2.929], [0.0, 3.74, -2.929], [-1.619, 2.805, -2.296], [0.0, 0.0, -2.296], [1.619, 2.805, -2.296], [-1.619, 2.805, -0.316], [0.0, 0.0, -0.316], [1.619, 2.805, -0.316], [1.619, 0.935, 0.316], [-1.619, 0.935, 0.316], [0.0, 3.74, 0.316], [1.619, 0.935, 2.296], [-1.619, 0.935, 2.296], [0.0, 3.74, 2.296], [-1.619, 2.805, 2.929], [0.0, 0.0, 2.929], [1.619, 2.805, 2.929], [-1.623, 2.787, 4.875], [0.012, 0.005, 4.875], [1.603, 2.813, 4.875], [1.633, 0.945, 5.564], [-1.621, 0.914, 5.565], [-0.02, 3.748, 5.565], [-0.121, 3.787, 7.487], [1.713, 1.006, 7.486], [3.243, 3.61, 7.488], [0.096, 0.063, 8.3], [-1.622, 2.682, 8.3], [1.503, 2.858, 8.3], [1.611, 4.678, 9.93], [-0.012, 1.873, 10.058], [0.099, 3.715, 11.069], [-1.658, 1.043, 11.071], [1.528, 0.858, 11.067], [-2.628, 3.379, 12.835], [-0.039, 4.515, 12.81], [2.543, 3.398, 12.828], [-0.038, 1.9, 14.614], [-1.646, 4.705, 14.697], [-3.276, 1.898, 15.553], [-0.86, 0.461, 16.941], [1.626, 1.893, 16.937], [-0.865, 3.334, 16.937], [-3.27, 1.906, 18.68], [-0.024, 1.91, 19.014], [-1.651, 4.711, 19.544], [-4.115, 3.333, 21.184], [0.754, 3.279, 21.185], [-1.625, 1.898, 21.187], [-1.658, 4.697, 22.726], [-3.263, 1.905, 23.251]]}, "structure_relaxed_in_r2scan": {"lattice_angstrom": [[4.858, 2.805, 0.0], [-4.858, 2.805, 0.0], [0.131, -2.04, 40.677]], "species": ["Y", "Ir", "Ir", "Ir", "Y", "Zn", "Zn", "O", "O", "O", "Y", "Y", "O", "O", "O", "Zn", "Zn", "Zn", "Zn", "Zn", "Zn", "O", "O", "O", "Zn", "Zn", "Zn", "O", "O", "O", "Zn", "Zn", "Zn", "O", "O", "O", "Zn", "Zn", "Zn", "O", "O", "O", "Zn", "Zn", "Zn", "O", "O", "O", "Zn", "Zn", "Zn", "O", "O", "O", "Y", "Y", "O", "O", "O", "Zn", "Zn", "Zn", "Y", "Ir", "Y", "Ir", "Ir", "Ir", "Y", "Ir", "Y", "Ir", "Ir", "Ir", "Y", "Ir"], "cartesian_positions_angstrom": [[-0.186, 3.929, -16.869], [-2.558, 2.457, -15.461], [-0.224, 1.076, -15.435], [2.217, 2.564, -15.392], [-0.188, 3.909, -13.451], [1.496, 1.058, -13.466], [-1.811, 1.105, -13.381], [-3.766, 2.442, -12.081], [3.069, 2.027, -12.143], [-0.747, 2.204, -12.063], [-0.524, 0.426, -10.709], [-2.142, 3.182, -10.538], [1.062, 1.432, -9.544], [-0.619, 4.262, -9.299], [-2.134, 1.263, -9.432], [1.042, 3.423, -8.709], [0.762, 1.161, -7.638], [3.424, 2.596, -7.795], [-1.596, 2.828, -5.338], [-0.013, 0.01, -5.636], [1.647, 2.809, -5.8], [1.622, 0.953, -4.895], [-1.656, 0.944, -4.901], [0.057, 3.75, -4.945], [1.619, 0.935, -2.929], [-1.619, 0.935, -2.929], [0.0, 3.74, -2.929], [-1.619, 2.805, -2.296], [0.0, 0.0, -2.296], [1.619, 2.805, -2.296], [-1.619, 2.805, -0.316], [0.0, 0.0, -0.316], [1.619, 2.805, -0.316], [1.619, 0.935, 0.316], [-1.619, 0.935, 0.316], [0.0, 3.74, 0.316], [1.619, 0.935, 2.296], [-1.619, 0.935, 2.296], [0.0, 3.74, 2.296], [-1.619, 2.805, 2.929], [0.0, 0.0, 2.929], [1.619, 2.805, 2.929], [-1.623, 2.792, 4.886], [0.011, 0.01, 4.886], [1.605, 2.816, 4.886], [1.633, 0.948, 5.573], [-1.621, 0.919, 5.573], [-0.019, 3.752, 5.572], [-0.115, 3.788, 7.497], [1.707, 1.009, 7.498], [3.247, 3.625, 7.498], [0.103, 0.072, 8.314], [-1.622, 2.679, 8.314], [1.499, 2.87, 8.314], [1.611, 4.68, 9.945], [-0.009, 1.877, 10.084], [0.105, 3.716, 11.097], [-1.658, 1.049, 11.09], [1.531, 0.859, 11.089], [-2.593, 3.356, 12.852], [-0.006, 4.543, 12.846], [2.536, 3.393, 12.85], [-0.019, 1.898, 14.59], [-1.642, 4.7, 14.733], [-3.264, 1.897, 15.53], [-0.845, 0.482, 16.94], [1.602, 1.894, 16.94], [-0.84, 3.32, 16.944], [-3.27, 1.908, 18.678], [-0.029, 1.91, 19.042], [-1.647, 4.71, 19.494], [-4.099, 3.325, 21.184], [0.772, 3.272, 21.176], [-1.628, 1.893, 21.174], [-1.67, 4.692, 22.676], [-3.28, 1.903, 23.24]]}}], "notes_on_the_results": {"notes": ["in cell 1 one or more of the contact's atoms have at least four O neighbours, as in their oxide, which the mixed layer's thickness can miss; the barrier is that of this reacted interface", "at electron barriers under 0.37 eV the Fermi level is inside r²SCAN's own conduction band, whose electrons may hold the barrier up", "in its cell the two crystals have mixed, so the interface isn't abrupt: the barrier there is that of the mixed layer found, and not of the contact's own crystal and face, and the interface energy includes the heat of that reaction, as far as this thin cell and short search let it go", "the search could add or remove atoms at the chemical potentials given, as if from a reservoir, and the interface energy includes what that gained; had the two crystals been their only source, with pure elements left over, the same cells would give −0.52 J/m², or less if those elements reacted in turn"]}, "run_times": ["structure search with the learned potential PET-MAD (76 atoms): 444 s on 16 vCPUs (AMD EPYC).", "r²SCAN relaxation in our DFT code (76 atoms): 114 s on 16 vCPUs (AMD EPYC).", "r²SCAN single point in our DFT code (76 atoms): 184 s on 16 vCPUs (AMD EPYC)."]}